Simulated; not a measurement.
{"material": "amorphous SiO₂/largely crystalline HfO₂ with an oxide layer of 75% Tm and 25% C", "family": "dipole layers between amorphous silica and largely crystalline hafnia", "design": {"dopant": "Tm", "codopant": "C", "share": 25}, "added_cations_1e14_per_cm2": {"C": 1.81, "Tm": 5.44}, "method": "Learned potentials made this structure. NEP89 quenched the two films, and PET-MAD relaxed them, and then, with every mass set to 25 u, melted the middle of the stack at 5000 K, held it at 3200 K for 4.5 ps, cooled it to 1400 K in 9 ps and then to 100 K, and relaxed it. r²SCAN in our DFT code at 500 eV (PAW, Γ point, dipole correction) then relaxed it for up to 12 steps, towards 0.12 eV/Å. Atoms tagged 0 stayed where the potentials put them, and those tagged 2 moved as one body. The undoped stacks' and crystalline oxides' values were calculated beforehand in our DFT code, with the same PAW files. A threshold shift is the vacuum step of a blank, which is the same stack with a layer of HfO₂, less this stack's. The learned potential is poor for open 4f shells, so it melted Lu in place of Tm, and only the DFT relaxation tells the two apart. There Tm is trivalent, with its 4f electrons held in the core, so their levels are left out of the gap. In trials with C alone, no chain of bonds joined the silica to the hafnia in 12 of 16 cells. The shift of such a cell is that of two separate faces with the oxide between them, and not of a bonded gate stack. About half of the carbon was free CO₂.", "check_against_measurements": "This method missed its check: for six elements, differences between mean shifts were 0.32 V off, where 0.25 was allowed and predicting no change gives 0.44. That supports a large change's direction, and not its size. The other quantities are unchecked. No measured shift was compared for C. No measured shift was compared for Tm.", "limits": "There is no silicon channel, gate metal or fixed charge, and the layer was put at the interface by hand. The potentials have no explicit long-range electrostatics. PET-MAD's energies favour large dipoles more than r²SCAN's do, so it probably exaggerates differences between layers. The slab's free faces can set its gap. The melt's height is fixed by an assumed volume for each oxide, which the added thickness mostly repeats.", "note": "This is one small glass. Its step scatters from glass to glass by 0.6 to 1.2 V, depending on the layer, so only the mean of many is a prediction. A state's shares are as our DFT code divides it among the atoms, and another division would give other shares.", "caution": "Some of these results are doubtful; see the notes after them.", "zero_of_the_shifts": "The blank only adds HfO₂ to HfO₂, which should shift nothing, yet its vacuum step lies 0.26 ± 0.05 V from that of the stack with no layer, for an unknown cause. So the zero of these shifts is unsure by about that much, and those from the blank were mostly more negative than the measured ones.", "threshold_shift_of_all_cells_V": {"mean": -0.318, "standard_error": 0.092, "cells": 124, "mean_from_the_stack_with_no_layer": -0.047}, "r2SCAN": {"vacuum_step_hafnia_less_silica_eV": -1.12, "slab_gap_eV": 4.194, "highest_filled_state_shares": {"Si": 0.02, "O": 0.95, "Hf": 0.0, "Tm": 0.03, "C": 0.0}, "lowest_empty_state_shares": {"Si": 0.0, "O": 0.39, "Hf": 0.61, "Tm": 0.0, "C": 0.0}, "threshold_shift_V": -0.276, "largest_force_left_eV_per_angstrom": 0.282, "dopants": {"C": {"effective_coordination_number": 2.0, "oxygen_bond_angstrom": 1.161, "share_of_its_oxygens_on_Si": 0.0, "share_of_its_oxygens_on_Hf": 0.0}, "Tm": {"effective_coordination_number": 4.5, "oxygen_bond_angstrom": 2.178, "share_of_its_oxygens_on_Si": 0.52, "share_of_its_oxygens_on_Hf": 0.4}}, "Si_O_Si_bridges": 41, "oxygens_on_one_Si": 14, "O_O_bonds": 0}, "structure_from_the_learned_potentials": {"cell_angstrom": [10.5, 10.5, 29.0], "elements": "Si O O Si O O O O O O O O O O Si O O O O Si O Si O Si O O O Si O O Si O Si Si O O O O O Si O O Si Si Si Si Si O O O O O O Si Si O O O Si Si Si Si O O O O O O Si Si O O O O Hf O O Hf Hf O O Hf O O O O O Hf Hf O O Hf Hf O O Hf O O O O O Hf O O O Hf Hf Hf O O Hf O O O Hf O O O O O O O O Hf O Hf Hf Hf Hf O O O O O O O O Hf Hf Hf Hf O O O O O Tm Tm O Tm O C O O O Tm O C O Tm Tm O O O O", "tags": "100111110011010010000000101011011001100100010100000110010011110011111001221221222221111112221121211121212221121212221122112211212111221212221111111111111111111111111", "positions_angstrom": [[5.452, 4.698, 9.48], [6.033, 1.217, 6.096], [3.886, 8.082, 8.411], [3.334, 5.034, 11.564], [7.266, 7.844, 11.382], [4.617, 3.325, 16.46], [10.171, 0.224, 9.77], [6.206, 3.242, 9.67], [4.447, 2.524, 7.822], [1.002, 2.716, 5.059], [2.869, 3.539, 11.973], [7.766, 3.891, 11.922], [8.086, 0.843, 7.781], [1.498, 7.706, 9.567], [3.244, 1.565, 8.352], [6.092, 9.52, 7.628], [4.458, 5.668, 12.514], [9.304, 9.105, 7.83], [6.905, 5.936, 5.824], [1.547, 9.244, 5.662], [5.449, 5.414, 8.074], [9.769, 4.477, 8.291], [0.288, 3.91, 7.191], [2.596, 6.413, 5.785], [3.845, 9.716, 13.14], [10.462, 9.365, 5.383], [7.788, 9.937, 9.972], [6.982, 0.121, 6.798], [3.977, 4.913, 10.062], [1.891, 5.92, 11.484], [2.14, 1.703, 5.673], [8.025, 2.876, 15.479], [2.664, 9.402, 14.258], [4.805, 9.402, 8.599], [7.857, 9.764, 5.729], [8.818, 3.626, 9.327], [1.23, 8.953, 13.494], [8.753, 5.523, 7.601], [1.642, 5.239, 5.187], [2.929, 2.007, 11.408], [5.622, 3.816, 5.923], [9.032, 7.354, 5.766], [8.516, 5.862, 6.037], [4.966, 0.376, 12.851], [4.952, 2.414, 6.271], [8.794, 7.68, 12.037], [9.152, 8.893, 6.195], [4.192, 6.049, 5.766], [2.104, 0.169, 5.121], [2.278, 7.878, 5.08], [9.487, 4.816, 5.176], [2.757, 2.033, 9.786], [9.23, 9.108, 12.637], [5.515, 5.344, 6.438], [2.284, 7.912, 8.163], [5.285, 9.254, 10.124], [2.138, 6.531, 7.34], [2.01, 1.713, 7.31], [8.918, 10.341, 8.858], [3.898, 4.817, 16.426], [0.784, 6.449, 10.346], [7.569, 3.902, 10.35], [3.814, 0.082, 8.189], [1.738, 9.137, 7.266], [0.263, 5.291, 9.357], [9.998, 7.172, 11.051], [6.723, 5.443, 10.293], [1.74, 1.17, 12.047], [6.673, 9.341, 10.941], [0.465, 4.179, 5.601], [3.65, 2.209, 5.324], [3.039, 8.042, 15.042], [7.277, 10.134, 23.875], [2.029, 3.123, 23.892], [4.874, 10.111, 18.65], [2.029, 10.128, 23.88], [4.472, 6.62, 23.941], [7.506, 8.203, 19.89], [5.902, 3.123, 22.401], [9.716, 3.127, 23.938], [7.276, 3.13, 23.868], [0.656, 10.128, 22.408], [9.718, 6.63, 23.932], [0.962, 4.688, 18.262], [1.004, 1.49, 18.158], [9.015, 1.34, 18.52], [3.419, 3.119, 19.981], [2.281, 1.352, 19.777], [7.625, 4.914, 19.712], [2.029, 6.63, 23.891], [4.473, 3.118, 23.936], [0.658, 3.13, 22.417], [2.243, 4.906, 19.799], [3.545, 4.842, 18.091], [10.042, 4.878, 22.123], [4.891, 6.653, 18.412], [2.065, 8.376, 21.929], [0.814, 10.196, 20.172], [8.596, 9.331, 18.645], [6.341, 10.128, 20.212], [7.313, 8.378, 21.924], [7.425, 9.445, 16.826], [10.04, 8.379, 22.117], [0.952, 6.602, 20.214], [2.068, 4.88, 21.936], [8.571, 8.378, 23.506], [3.321, 1.371, 23.514], [7.498, 1.538, 19.844], [8.718, 6.679, 19.567], [7.315, 4.886, 21.92], [2.224, 8.34, 19.747], [4.472, 10.12, 23.939], [6.18, 3.121, 20.304], [9.718, 10.128, 23.932], [8.568, 1.378, 23.503], [7.312, 1.379, 21.917], [2.529, 0.196, 15.218], [3.441, 6.58, 19.901], [10.041, 1.381, 22.119], [4.785, 1.371, 22.117], [6.214, 1.529, 18.36], [6.178, 6.647, 20.252], [4.79, 4.874, 22.126], [3.321, 8.37, 23.514], [8.705, 3.206, 20.183], [4.911, 3.122, 18.609], [8.568, 4.878, 23.506], [10.374, 10.248, 18.12], [5.903, 10.124, 22.406], [3.388, 10.137, 20.102], [3.725, 1.274, 18.173], [0.868, 8.45, 18.209], [2.065, 1.383, 21.929], [4.789, 8.372, 22.123], [0.902, 3.092, 20.306], [7.278, 6.629, 23.885], [9.434, 9.998, 16.293], [0.659, 6.629, 22.414], [5.908, 6.624, 22.411], [3.324, 4.871, 23.519], [10.133, 3.104, 18.71], [8.908, 4.605, 18.075], [7.677, 8.108, 15.566], [6.099, 4.837, 18.44], [0.152, 6.877, 15.772], [6.332, 10.172, 12.266], [9.602, 8.429, 14.776], [0.373, 10.198, 11.707], [9.956, 1.174, 13.437], [6.649, 5.696, 12.515], [4.381, 1.344, 11.67], [0.053, 2.079, 13.87], [3.76, 8.439, 18.299], [6.705, 4.536, 14.563], [0.582, 2.987, 14.336], [10.302, 6.43, 17.978], [6.32, 8.271, 18.221], [7.366, 3.697, 15.012], [5.321, 1.242, 14.136], [4.215, 1.221, 15.863], [1.834, 6.542, 14.531], [4.836, 6.134, 16.461], [8.524, 6.629, 13.212], [5.562, 10.23, 16.666], [2.677, 4.903, 15.424]]}, "structure_after_r2SCAN": {"cell_angstrom": [10.5, 10.5, 29.0], "elements": "Si O O Si O O O O O O O O O O Si O O O O Si O Si O Si O O O Si O O Si O Si Si O O O O O Si O O Si Si Si Si Si O O O O O O Si Si O O O Si Si Si Si O O O O O O Si Si O O O O Hf O O Hf Hf O O Hf O O O O O Hf Hf O O Hf Hf O O Hf O O O O O Hf O O O Hf Hf Hf O O Hf O O O Hf O O O O O O O O Hf O Hf Hf Hf Hf O O O O O O O O Hf Hf Hf Hf O O O O O Tm Tm O Tm O C O O O Tm O C O Tm Tm O O O O", "tags": "100111110011010010000000101011011001100100010100000110010011110011111001221221222221111112221121211121212221121212221122112211212111221212221111111111111111111111111", "positions_angstrom": [[5.474, 4.625, 9.447], [6.033, 1.217, 6.096], [3.886, 8.082, 8.411], [3.235, 4.92, 11.519], [7.303, 7.967, 11.375], [5.195, 3.142, 16.461], [10.267, 0.21, 9.689], [6.244, 3.168, 9.492], [4.447, 2.524, 7.822], [1.002, 2.716, 5.059], [2.62, 3.484, 11.921], [7.689, 3.515, 11.854], [8.086, 0.843, 7.781], [1.473, 7.733, 9.562], [3.244, 1.565, 8.352], [6.092, 9.52, 7.628], [4.251, 5.477, 12.636], [9.304, 9.105, 7.83], [6.905, 5.936, 5.824], [1.547, 9.244, 5.662], [5.449, 5.414, 8.074], [9.769, 4.477, 8.291], [0.288, 3.91, 7.191], [2.596, 6.413, 5.785], [4.077, 9.815, 12.996], [10.462, 9.365, 5.383], [7.87, 10.001, 9.951], [6.982, 0.121, 6.798], [4.02, 4.776, 10.099], [1.887, 5.908, 11.403], [2.14, 1.703, 5.673], [7.99, 2.155, 15.495], [2.991, 9.307, 14.12], [4.805, 9.402, 8.599], [7.857, 9.764, 5.729], [8.857, 3.582, 9.315], [1.508, 9.005, 13.406], [8.753, 5.523, 7.601], [1.642, 5.239, 5.187], [2.855, 1.958, 11.385], [5.622, 3.816, 5.923], [9.032, 7.354, 5.766], [8.516, 5.862, 6.037], [5.105, 0.551, 12.75], [4.952, 2.414, 6.271], [8.73, 7.557, 12.082], [9.152, 8.893, 6.195], [4.192, 6.049, 5.766], [2.104, 0.169, 5.121], [2.278, 7.878, 5.08], [9.487, 4.816, 5.176], [2.717, 2.014, 9.769], [9.374, 8.84, 12.828], [5.515, 5.344, 6.438], [2.284, 7.912, 8.163], [5.328, 9.304, 10.114], [2.138, 6.531, 7.34], [2.01, 1.713, 7.31], [8.972, 10.368, 8.824], [4.451, 4.617, 16.428], [0.75, 6.464, 10.327], [7.566, 3.736, 10.294], [3.814, 0.082, 8.189], [1.738, 9.137, 7.266], [0.249, 5.308, 9.337], [9.988, 7.182, 11.052], [6.71, 5.284, 10.386], [1.75, 0.998, 11.988], [6.738, 9.427, 10.904], [0.465, 4.179, 5.601], [3.65, 2.209, 5.324], [3.478, 7.873, 14.665], [7.9, 10.004, 23.825], [2.652, 2.993, 23.842], [5.471, 9.951, 18.62], [2.653, 9.997, 23.83], [5.096, 6.49, 23.891], [8.102, 8.068, 19.836], [6.525, 2.993, 22.351], [10.34, 2.997, 23.888], [7.9, 3.0, 23.818], [1.28, 9.998, 22.359], [10.342, 6.5, 23.882], [1.547, 4.573, 18.223], [1.612, 1.366, 18.121], [9.629, 1.212, 18.51], [4.03, 2.98, 19.956], [2.887, 1.222, 19.739], [8.222, 4.786, 19.639], [2.652, 6.5, 23.841], [5.096, 2.988, 23.886], [1.282, 2.999, 22.368], [2.83, 4.778, 19.759], [4.139, 4.685, 18.079], [10.665, 4.748, 22.073], [5.472, 6.519, 18.352], [2.688, 8.245, 21.879], [1.423, 10.057, 20.118], [9.182, 9.227, 18.61], [6.937, 9.99, 20.178], [7.937, 8.247, 21.874], [8.011, 9.352, 16.793], [10.663, 8.249, 22.067], [1.566, 6.478, 20.178], [2.692, 4.75, 21.886], [9.195, 8.248, 23.456], [3.944, 1.24, 23.464], [8.102, 1.4, 19.801], [9.304, 6.552, 19.457], [7.938, 4.755, 21.87], [2.798, 8.198, 19.681], [5.095, 9.99, 23.889], [6.802, 2.994, 20.248], [10.341, 9.998, 23.882], [9.191, 1.248, 23.453], [7.935, 1.248, 21.867], [2.921, -0.072, 15.282], [4.05, 6.446, 19.838], [10.664, 1.251, 22.069], [5.409, 1.241, 22.067], [6.811, 1.36, 18.33], [6.78, 6.514, 20.191], [5.414, 4.744, 22.076], [3.944, 8.24, 23.464], [9.309, 3.092, 20.13], [5.516, 2.968, 18.588], [9.192, 4.748, 23.456], [10.972, 10.133, 18.084], [6.526, 9.994, 22.356], [3.995, 9.99, 20.056], [4.314, 1.133, 18.154], [1.426, 8.306, 18.143], [2.688, 1.253, 21.879], [5.412, 8.242, 22.073], [1.513, 2.962, 20.258], [7.902, 6.499, 23.835], [10.019, 9.953, 16.275], [1.283, 6.498, 22.364], [6.531, 6.494, 22.361], [3.947, 4.741, 23.469], [10.73, 2.98, 18.669], [9.488, 4.452, 17.996], [8.374, 7.964, 15.637], [6.687, 4.705, 18.376], [0.766, 6.68, 15.621], [6.475, 10.415, 12.134], [10.307, 8.394, 14.808], [0.404, 9.993, 11.617], [9.578, 1.179, 12.68], [6.598, 5.236, 12.642], [4.395, 1.532, 11.653], [-0.53, 2.217, 13.055], [4.329, 8.297, 18.229], [7.083, 4.085, 14.583], [-0.174, 3.232, 13.467], [10.859, 6.269, 17.822], [6.889, 8.167, 18.181], [7.496, 3.089, 15.038], [5.471, 1.392, 14.049], [4.606, 1.015, 15.89], [2.465, 6.183, 14.349], [5.344, 5.965, 16.38], [8.346, 6.296, 12.969], [6.104, 10.096, 16.586], [3.196, 4.624, 15.467]]}, "notes_on_the_results": {"known_limit": "Where our DFT code holds a lanthanide's 4f shell in the core, it uses pslibrary's PAW files with an added f projector. That projector was set by agreement with VASP, so a repeat in VASP isn't wholly independent. "}, "run_times": ["melt and quench of 2 cells with the learned potential PET-MAD, 64 runs (165 atoms): 2,733 to 6,020 s each on 4 vCPUs (AMD EPYC).", "r²SCAN relaxation in our DFT code, 126 runs (165 atoms): 150 to 1,183 s each on 16 vCPUs (AMD EPYC, Intel Xeon).", "HSE06 single point in our DFT code, 4 runs (165 atoms): 540 to 1,807 s each on 16 vCPUs (AMD EPYC, Intel Xeon)."]}